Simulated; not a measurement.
{"step": "AlH3(N(CH3)3)* → AlH2(N(CH3)3)* + H*", "covered_by": "dmap*, 2 in the cell, or 1.1 a nm²", "abbreviations": {"dmap": "1-dimethylamino-2-propoxide, C5H12NO"}, "face": "θ-CuAl₂(001)", "about": "Part of a network of reactions for the thermal atomic layer deposition of CuAl2 on itself. The slab was cut from the crystal at rev-vdW-DF2's lattice (a = 6.044, c = 4.870 Å), and is 7.1 Å thick, with its lowest 55% of atoms held and Al outermost. In rev-vdW-DF2 it had the lowest surface energy of 29 endings of 9 low-index faces that aren't polar, each in its smallest cell, at chemical potentials midway between those of the film's equilibria with its two neighbouring solids. In rev-vdW-DF2's tests of this slab with Cl, CO and an adatom, a finer k-mesh than the energies' moved an energy of adsorption by up to 0.07 eV (5.8%), a wider cell (where the site was the same) by 0.02 eV (1.8%), and more held layers by 0.10 eV (8.0%), where the percentages are of those energies' mean size. The film is taken to be this form of the crystal, though it may grow in another, or be amorphous.", "method": "Plane-wave PAW DFT in our DFT code. rev-vdW-DF2 made the structures and vibrations, from starts that learned potentials proposed, and r²SCAN+rVV10, optB88-vdW and RPBE are single points on those structures. optB88-vdW is close kin to rev-vdW-DF2, so their agreement shows little. RPBE has no dispersion, so it binds large fragments too weakly, to the slab and to each other. A star marks what is adsorbed. Energies are electronic, with no zero-point energy unless they say so. PET-MAD ran with D3 dispersion. The slab is Al80Cu30, with its lowest 60 atoms held, in a cell of 1.83 nm² by 25 Å, with a dipole correction. Its k-mesh is 2×2 shifted for structures and 3×3 for energies, which are extrapolated from a Gaussian smearing of 0.2 eV. Each energy had a search for lower electronic states. rev-vdW-DF2's also tested for a magnet, and the other methods have spin only where it found one. In a bond or a structure the slab's atoms are marked (s) and the layer's (l), and z is from the slab's highest atom under the layer alone. Atoms count as bonded within 1.22 times the sum of their covalent radii plus 0.1 Å, and hollows of different stacking aren't told apart. Wavenumbers are with the slab held still, so by the reduced mass the stretch of a bond to one of its atoms is too low, by up to about half where that atom is much the lighter. The layer is held still too, so the stretch of a heavy atom's bond to one of its light atoms can be several times too low. The layer's copies are spectators, and whatever the equation names is added to them. Every structure has that same count, which stay whole on the slab but are arranged anew, and its energy is taken against the layer alone, as its own search arranged it, which needn't be the lowest way. What is added can squeeze the spectators into the rest of a small cell, which can cost more than on a wide face at this coverage. Only a metal atom that is added, bare or in a complex, may bond to spectators, and not if one of its ligands is their like. Any other bond to one counts as another species, and so as another step. Whether such a layer would form, or last at a process's temperature, isn't tested here. Each reactant and product is at its lowest found, in a cell of its own with the whole layer. But AlH3(N(CH3)3)* was sought by landing the free molecule, so a lower form may lie behind a barrier. A path may pass through such a form, and the values still count from the given one.", "the_layer_alone_in_rev-vdW-DF2": {"copies_by_their_bonds": {"N to 1 Al; O to 2 Al": 2}, "it_rebuilds_the_face": "It moves atoms of the slab by up to about 0.8 Å."}, "search": "The learned potential PET-MAD began 18 scans and 40 guesses with the bonds half made, tried tops in 64 further arrangements of the spectators, and refined the lowest. DFT tried 3 of its lowest paths, and a lower one may exist. Moves between sites, of the spectators too, are taken to be faster than the step.", "known_errors": ["Against 15 barriers of small molecules on Ru, Rh, Ir and NiAl, derived from measurements (three are those of functionals that match molecular beams, one of them RPBE), the mean absolute error was 0.41 eV (46% of the mean size) in rev-vdW-DF2, 0.50 (55%) in r²SCAN+rVV10, 0.35 (39%) in optB88-vdW and 0.16 (18%) in RPBE. On average rev-vdW-DF2 put the 7 from the gas 0.56 eV (77%) too low, the 5 splittings on the surface 0.29 eV (31%) too low and the 3 recombinations 0.28 eV (22%) too high. In rev-vdW-DF2, 29 differences between them of over 0.2 eV (0.87 on average) were 58% off, and 86% had the right sign. So rev-vdW-DF2 missed our pass mark (0.2 eV and 25%, with differences under 50% off and 85% right in sign). RPBE met it. Trends between faces are barely tested. No measured case had a halogen, a precursor or a large ligand, or was on Mo or a silicide.", "In all 26 whole reactions that were checked against tabulated enthalpies (of metal halides, carbonyls and RuO₄), all four methods put the way from the gaseous precursor to the film too far uphill, by a mean 1.6 to 1.9 eV a molecule (47% to 57% of the mean size). Their spread doesn't show this error, and how it's shared among the steps is unknown.", "That check is of clean faces. Among spectators only two values were checked, water's binding among O on Ru and CO's barrier to burning among O on Rh (with 0.44 of a layer, against the measured 0.5), and the mean absolute error was 0.18 eV (20% of the mean size) in rev-vdW-DF2, 0.33 (37%) in r²SCAN+rVV10, 0.18 (21%) in optB88-vdW and 0.27 (30%) in RPBE. These are too few for a pass.", "A lower arrangement may exist. A fragment that is no step's reactant has seldom had such a start.", "Of 161 random states and tops on covered faces, a search twice as long from another seed found one lower by over 0.1 eV for 29 (18%), by 1.12 eV at most, and only a higher one for 25. It found one for 1 of the 2 that had none.", "In 14 random cases with no spin in the narrower cells, VASP's r²SCAN+rVV10 gave the saddles' heights over their two ends within 0.008 eV of this program's on average (1.0% of their mean size), and 0.04 eV at worst."], "outcome": "The top is a saddle that was converged on DFT's forces, with a negative curvature along its mode. DFT relaxations from its two sides gave the structures before and after it. Those could stop at 0.05 eV/Å, so either may be a shelf and no true minimum.", "top_above_the_reactants_eV": {"covered": {"rev-vdW-DF2": 0.56, "r²SCAN+rVV10": 0.75, "optB88-vdW": 0.49, "RPBE": 0.59, "range": "0.26 eV, 44% of their mean size (0.26 eV without RPBE)"}, "clean": {"rev-vdW-DF2": 0.65, "r²SCAN+rVV10": 0.64, "optB88-vdW": 0.69, "RPBE": 0.66}}, "top_above_the_free_molecule_eV": {"covered": {"rev-vdW-DF2": -1.06, "r²SCAN+rVV10": -1.02, "optB88-vdW": -1.14, "RPBE": -0.22, "range": "0.92 eV, 107% of their mean size (0.12 eV without RPBE)", "signs": "agree"}, "clean": {"rev-vdW-DF2": -1.1, "r²SCAN+rVV10": -1.36, "optB88-vdW": -1.04, "RPBE": -0.39}}, "rise_of_the_top_from_the_clean_face_eV": {"rev-vdW-DF2": 0.04, "r²SCAN+rVV10": 0.34, "optB88-vdW": -0.11, "RPBE": 0.17, "range": "0.45 eV, 273% of their mean size (0.45 eV without RPBE)", "signs": "differ"}, "entrance": "PET-MAD pressed the molecule through the layer onto the slab and lifted it off in several ways, and DFT relaxed only the highest point of the lowest one or two, with the height of its centre held and springs that keep its bonds from stretching far, which can raise it. A point whose layer then moved by over 0.8 Å is passed over, so the easiest way in may be lower. It lay 5.7 Å from the slab, and at -0.12 eV against the free molecule in rev-vdW-DF2. So no clear barrier over the gas was seen, but the potential may hide one further in. The layer moved by up to 0.4 Å in that relaxation, so a point further in may lie higher.", "rates": {"about": "By transition-state theory, at kT/h over the highest in free energy of the top and the two sides, with no tunnelling, diffusion or count of equivalent paths. Where two fragments meet, a constant is per site, and is to be multiplied by both coverages. The adsorbate's atoms vibrate harmonically on a rigid slab, with imaginary modes and those under 50 cm⁻¹ raised to that, which understates the entropy of what is loosely bound. They leave out the layer's own vibrations and the entropy of its arrangements. The products apart have no energy here, so no rise to them is counted.", "°C": [200, 300, 400], "forward": {"rev-vdW-DF2_zero_point_change_to_the_top_eV": -0.09, "rev-vdW-DF2_prefactor_over_the_top_at_300_°C_per_s": "1.7e+13", "log10_rate_constant_per_s": {"rev-vdW-DF2": [8.2, 9.1, 9.8], "r²SCAN+rVV10": [6.0, 7.4, 8.3], "optB88-vdW": [8.8, 9.7, 10.3], "RPBE": [7.8, 8.8, 9.5], "range": [2.8, 2.3, 2.0], "range_without_RPBE": [2.8, 2.3, 2.0]}}, "from_the_gas": {"about": "Of an ideal gas that is trapped at every collision, and then either leaves or takes this step, on 15 sites a nm². It assumes a free way to where the path begins, which may be a ready hole in the layer, so the real chance may be orders of magnitude lower.", "collisions_per_site_and_s_at_10_Pa": [8600.0, 7800.0, 7200.0], "log10_chance_per_collision_if_the_way_in_is_free": {"rev-vdW-DF2": [0.0, 0.0, 0.0], "r²SCAN+rVV10": [0.0, 0.0, 0.0], "optB88-vdW": [0.0, 0.0, 0.0], "RPBE": [-1.8, -2.2, -2.4], "range": [1.8, 2.2, 2.4], "range_without_RPBE": [0.0, 0.0, 0.0]}}}, "in_rev-vdW-DF2": {"apart": {"AlH3(N(CH3)3)*": "Al to 4 Al and 1 Cu; H to 1 Al (×3)"}, "along_the_path": {"before": {"eV_against_the_top_on_the_structures_mesh": -0.61, "parting_Al1–H17_Å": 1.82, "bonded": "Al to 4 Al and 1 Cu; H to 1 Al (×3)"}, "top": {"eV_against_the_top_on_the_structures_mesh": 0.0, "parting_Al1–H17_Å": 3.86, "bonded": "Al to 4 Al and 1 Cu; H to 1 Al (×3)"}, "after": {"eV_against_the_top_on_the_structures_mesh": -0.37, "parting_Al1–H17_Å": 4.86, "bonded": "Al to 4 Al and 1 Cu; H to 1 Al (×3)"}}, "at_the_top": {"bonds_to_the_slab_Å": {"Al1–Cu(s)": [2.55], "Al1–Al(s)": [2.69, 2.73, 2.74, 2.84], "H15–Al(s)": [1.73], "H16–Al(s)": [1.78], "H17–Al(s)": [1.69]}, "own_bonds_Å": {"Al1–N6": 2.21, "C2–N6": 1.48, "N6–C7": 1.48, "N6–C11": 1.48, "Al1–H15": 1.86, "Al1–H16": 1.81}, "bader_charge_e": -1.13, "bader_charges_e": {"Al1": 1.36, "C2": 0.3, "N6": -1.09, "C7": 0.28, "C11": 0.29}, "work_function_eV": {"the_layer_alone": 2.5, "with_it": 2.21}, "wavenumbers_cm-1": "281i 36 49 61 111 165 170 237 245 256 277 288 302 414 415 447 502 538 653 793 889 990 998 1036 1037 1076 1077 1178 1197 1234 1237 1364 1382 1385 1416 1419 1423 1427 1430 1442 1446 1455 2891 2897 2903 2979 2985 2988 3012 3025 3028", "to_the_nearest_spectators_Å": ["H17–H(l) 2.57", "H9–H(l) 2.92"], "structure_Å": "Al1 0.00 0.00 1.09; C2 1.49 0.11 3.78; H3 2.28 0.61 3.19; H4 1.62 -0.98 3.68; H5 1.57 0.40 4.84; N6 0.17 0.50 3.24; C7 0.00 1.96 3.37; H8 0.06 2.26 4.44; H9 0.78 2.48 2.79; H10 -0.98 2.25 2.96; C11 -0.91 -0.20 3.95; H12 -1.87 0.08 3.50; H13 -0.77 -1.28 3.85; H14 -0.90 0.07 5.02; H15 1.61 -0.91 1.32; H16 -0.67 -1.66 1.39; H17 -3.24 1.99 1.74; Cu(s) 0.16 -0.24 -1.44; Al(s) -2.35 1.26 0.50; Al(s) 1.49 1.73 -0.33; Al(s) -1.19 -2.06 -0.26; Al(s) 1.98 -1.54 -0.25; H(l) -5.79 2.10 2.04; H(l) -0.19 5.16 2.17"}}, "notes": ["Some of the clean face's values are from a cell of another width."], "notes_on_the_results": {"doubts": ["AlH3(N(CH3)3)*, with the layer, moves an atom of the slab by about 0.81 Å, so it doesn't simply lie on the face as that was cut.", "The top, with the layer, moves an atom of the slab by about 1.13 Å, so it doesn't simply lie on the face as that was cut."]}, "run_times": ["a search for a fragment's layers with the learned potential PET-MAD (300 atoms): 11,188 s on 16 vCPUs (AMD EPYC).", "anneals by molecular dynamics, and relaxations with a learned potential, and not DFT (148 atoms): 99 s on one shared H100.", "relaxations with a learned potential, and not DFT (148 atoms): 2 s on one shared H100.", "rev-vdW-DF2 relaxation of a slab in our DFT code, 5 runs (148 atoms): 254 to 685 s each on 16 vCPUs (AMD EPYC, Intel Xeon).", "rev-vdW-DF2 single point on a slab in our DFT code, with a search for lower electronic states, 4 runs (148 to 165 atoms): 111 to 484 s each on 16 vCPUs (AMD EPYC, Intel Xeon).", "a search for a fragment's poses with the learned potential PET-MAD (127 atoms): 2,120 s on 16 vCPUs (Intel Xeon).", "a search for a step's saddles with the learned potential PET-MAD, 2 runs (127 to 165 atoms): 2,092 to 2,906 s each on 16 vCPUs (AMD EPYC).", "a search for a fragment's poses among spectators with the learned potential PET-MAD (165 atoms): 2,235 s on 16 vCPUs (Intel Xeon).", "rev-vdW-DF2 search for a saddle and its ends in our DFT code, with the learned potential PET-MAD choosing the steps (165 atoms): 1,891 s on 16 vCPUs (AMD EPYC).", "r²SCAN+rVV10 single point on a slab in our DFT code, with a search for lower electronic states, 2 runs (148 to 165 atoms): 509 to 666 s each on 16 vCPUs (Intel Xeon).", "optB88-vdW single point on a slab in our DFT code, with a search for lower electronic states, 2 runs (148 to 165 atoms): 138 to 352 s each on 16 vCPUs (AMD EPYC, Intel Xeon).", "RPBE single point on a slab in our DFT code, with a search for lower electronic states, 2 runs (148 to 165 atoms): 96 to 221 s each on 16 vCPUs (Intel Xeon).", "rev-vdW-DF2 force constants of an adsorbate by finite differences in our DFT code, 3 runs (165 atoms): 720 to 1,633 s each on 16 vCPUs (AMD EPYC, Intel Xeon)."]}